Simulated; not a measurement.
{"formula": "K2LiGeBr5", "space_group": "Cmc2_1", "property": "Bader charges", "method": {"name": "r²SCAN+rVV10, with Bader's analysis of the density", "program": "our DFT code", "known_error": "In our tests on over 100 crystals, our DFT code's and VASP's mean charges of an element differed by 0.01 e in the median, and by about 0.3 e at most, in perchlorates, where our DFT code's match a calculation with all the electrons."}, "notes": ["Sites are numbered by element in the order of the structure's list, and are given only where an element's atoms differ by 0.05 e or more.", "A Bader charge is not an oxidation state: in a salt it's usually smaller, and in an alloy it also counts how the atoms share the space.", "Our own script averages the atoms' charges, and gives any maximum of the density on a bond between two like atoms of a non-metal or metalloid to those atoms.", "The remaining notes are on the crystal's structure and ground state.", "The gap of a halide in r²SCAN+rVV10 is typically 25 to 35% too narrow, by our tests."], "caution": "The crystal's structure or ground state is in some doubt; see the notes after the results.", "structure": {"cell": {"a": 4.243, "b": 18.695, "c": 13.327}, "sites": [["K", "4a", 0, 0.1027, 0], ["K", "4a", 0, 0.1266, 0.3749], ["Li", "4a", 0, 0.4408, 0.2334], ["Ge", "4a", 0, 0.2126, 0.6607], ["Br", "4a", 0, 0.0553, 0.6349], ["Br", "4a", 0, 0.2794, 0.0188], ["Br", "4a", 0, 0.3056, 0.3037], ["Br", "4a", 0, 0.3533, 0.6815], ["Br", "4a", 0, 0.5004, 0.3954]], "relaxed_in": "r²SCAN+rVV10", "starting_structure": "a calculated one from the Alexandria database"}, "values": {"mean_charges_e": {"K": 0.85, "Li": 0.89, "Ge": 1.01, "Br": -0.72}, "charges_of_unlike_sites_e": {"Br1": -0.79, "Br2": -0.63, "Br3": -0.66, "Br4": -0.67, "Br5": -0.84}, "mean_basin_volumes_Å3": {"K": 21.4, "Li": 3.8, "Ge": 18.1, "Br": 39.9}}, "ground_state": {"method": "r²SCAN+rVV10", "program": "our DFT code", "energy_above_hull_meV_per_atom": 20, "magnetic_order": "none"}, "notes_on_the_results": {"notes": ["The remaining notes are on the crystal's structure and ground state.", "The crystal's relaxation moved far from the starting structure."]}, "run_times": {"this_property": ["Our DFT code, r²SCAN+rVV10 single point with Bader charges (18 atoms, 80 k-points): 35 s on 16 vCPUs (Intel Xeon)."]}}